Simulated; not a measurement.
{"formula": "Cu2ZnIrO6", "space_group": "R3", "property": "a calculation that gave no result", "of": {"calculation": "the electrons' response", "settings": {"functional": "hse06"}}, "method": {"name": "the electrons' response in HSE06, for the crystal as relaxed in r²SCAN", "program": "dft"}, "notes": ["The remaining notes are on the crystal's structure and ground state.", "r²SCAN binds monovalent Cu in oxides too weakly against divalent Cu and the metal, by about 0.1 eV for each Cu atom in our test against measurement. So it makes Cu₂O unstable against CuO and Cu, though the real one is stable.", "Without a U, r²SCAN can turn an insulating oxide or halide with moments into a metal.", "The magnetic orders were compared without spin–orbit coupling, which is strong on Ir, and can change which is lowest.", "r²SCAN can give a metal moments that are too large, or that the real one lacks, and can choose the wrong order."], "structure": {"cell": {"a": 5.074, "c": 13.63}, "sites": [["Cu", "3a", 0, 0, 0], ["Cu", "3a", 0, 0, 0.4859], ["Zn", "3a", 0, 0, 0.2086], ["Ir", "3a", 0, 0, 0.6882], ["O", "9b", 0.0153, 0.7073, 0.5958], ["O", "9b", 0.0241, 0.3474, 0.7574]], "relaxed_in": "r²SCAN", "starting_structure": "a calculated one from the Alexandria database"}, "ground_state": {"method": "r²SCAN", "program": "dft", "energy_above_hull_meV_per_atom": 80, "magnetic_order": "ferrimagnetic"}, "notes_on_the_results": {"notes": ["The electrons, or their response, did not reach self-consistency."]}, "run_times": {"this_calculation": ["HSE06 single point (10 atoms, 98 k-points, spin-polarised): 82 s on 16 vCPUs (Intel Xeon).", "HSE06 DFPT permittivity and Born charges with their ground state, with its SCF unconverged (10 atoms, 98 k-points, spin-polarised): 4.6 h on 32 vCPUs (Intel Xeon).", "HSE06 DFPT permittivity and Born charges with their ground state, stopped by an error (10 atoms, 98 k-points, spin-polarised): 2.2 h on 32 vCPUs (AMD EPYC).", "Together these used 219 vCPU-hours."]}}